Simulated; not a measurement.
{"material": "amorphous Si₆₅H₂₅O₁₀ at 1.950 g/cm³", "family": "covalent amorphous films", "design": {"base": "Si", "second": "O", "second_percent": 10, "third": "H", "third_percent": 25, "fourth": null, "fourth_percent": 0, "packing": 87}, "nominal_atomic_percent": {"H": 25.0, "O": 10.0, "Si": 65.0}, "method": "One cell of this glass, which learned potentials quenched from the melt and DFT then relaxed. One cell's values scatter about the glass's. Springs hindered gas molecules from forming while it was hot, and O from bonding to C or H. The density is an input. So fast a quench leaves far more dangling bonds than a real film has, and the composition may really crystallise or unmix. VASP then calculated the cells in r²SCAN+rVV10 at one k-point, without spin. A cell counts as relaxed if no force is over 0.15 eV/Å. A learned potential proposes how the ions follow a strain or a field, and directions in which it slides are pinned. That can leave one cell's modulus a fifth too high. The moduli are Voigt's averages, an upper bound. Neighbours are counted within 0.4 Å of the sum of their covalent radii but not across four-membered rings, and their means are over the atoms other than hydrogen. The mean bond length averages each kind of bond's median, and leaves out bonds to hydrogen. The formation energy is from the elements' crystals and molecules, whose runs had their own cutoff and k-meshes, with no correction. The electrons' responses are plain r²SCAN's. The spectrum is of independent electrons on a finer mesh, with the empty bands raised by HSE06's shift. The index is at 633 nm, from ε∞ in a finite field, with that spectrum's dispersion. A defect's absorption can pull a cell's index below √ε∞.", "check_against_measurements": {"summary": "Against measurements on deposited films, at their measured densities, this method's mean error, and its root-mean-square error in a change, were: Young's modulus 15% high and 31% (9 cases, and 4 with no value); index 31% high and 76% (10 cases, and 7 with no value); dielectric constant κ 4% low and 23% (13 cases, and 1 with no value). Over amorphous materials of all sorts, they were 1% high and 2% for 50 bond lengths, and 1% high and 13% for 53 coordination numbers. The index did no better than predicting no change. No formation energy or thermal conductivity was compared.", "properties": {"Young's modulus": {"bar": "missed, with an error in a change of 31%, against a bar of 22% and 143% for predicting no change", "least_change_taken_as_resolved": "37%"}, "dielectric constant κ": {"bar": "missed, with an error in a change of 23%, against a bar of 15% and 40% for predicting no change", "least_change_taken_as_resolved": "27%"}, "mean bond length": {"bar": "missed, with an error in a change of 2.7% among films, against a bar of 2% and 22% for predicting no change", "least_change_taken_as_resolved": "4%"}, "mean coordination number": {"bar": "missed, with an error in a change of 13% (15% among films), against a bar of 10% and 69% for predicting no change", "least_change_taken_as_resolved": "17%"}}, "failed": {"refractive index": "an error in a change of 76%, against a bar of 3.5% and 18% for predicting no change"}}, "caution": "Some of these results are doubtful; see the notes after them.", "atoms_in_the_cell": {"H": 30, "O": 12, "Si": 78}, "density_g_per_cm3": 1.95, "youngs_modulus_gpa": 59.831, "mean_coordination": 3.733, "mean_bond_length_angstrom": 2.243, "formation_energy_ev_per_atom": -0.261, "pressure_gpa": 0.015, "bulk_modulus_gpa": 36.369, "shear_modulus_gpa": 24.404, "hse06_gap_between_levels_at_gamma_ev": 1.381, "failures": ["It gave no response to a field. Its ε∞ was very uneven or far too large, as a level in the gap can make it, and is left out."], "structure_from_the_learned_potential": {"cubic_cell_side_angstrom": 12.713, "positions_angstrom": {"H": [[10.825, 6.288, 7.619], [2.006, 9.187, 2.204], [0.518, 1.532, 0.159], [10.74, 12.656, 8.572], [0.151, 11.958, 8.525], [5.551, 0.707, 8.358], [0.598, 7.013, 2.662], [2.348, 0.933, 2.896], [1.554, 11.579, 10.424], [6.922, 12.12, 7.241], [2.42, 4.999, 8.143], [0.672, 10.626, 0.972], [10.429, 10.243, 9.932], [3.596, 5.349, 2.248], [4.106, 12.182, 10.016], [12.471, 0.048, 4.063], [5.12, 4.29, 4.897], [11.199, 11.0, 6.565], [12.024, 5.673, 4.167], [11.963, 12.192, 10.773], [3.244, 3.47, 6.273], [2.287, 11.671, 12.637], [1.263, 7.568, 9.688], [0.057, 4.529, 8.988], [4.407, 1.802, 3.771], [2.341, 11.775, 6.743], [0.59, 9.27, 7.216], [2.38, 9.199, 9.538], [2.784, 10.589, 3.747], [0.435, 1.804, 5.779]], "O": [[0.819, 1.271, 9.947], [0.852, 3.286, 3.828], [2.844, 5.767, 5.747], [1.813, 3.656, 10.624], [0.918, 6.745, 7.243], [3.24, 1.474, 10.922], [2.134, 8.267, 5.473], [0.808, 4.229, 6.35], [11.281, 3.463, 5.43], [12.184, 7.871, 5.418], [2.657, 2.402, 8.48], [3.733, 7.087, 3.669]], "Si": [[6.778, 1.507, 5.585], [6.398, 8.337, 12.509], [6.597, 6.213, 7.499], [10.467, 6.561, 1.616], [10.912, 8.699, 2.39], [2.788, 4.953, 1.075], [3.86, 9.161, 9.645], [8.529, 1.903, 7.149], [7.74, 0.435, 3.699], [1.756, 5.392, 6.902], [4.701, 7.922, 2.609], [5.761, 9.779, 3.519], [4.98, 0.903, 6.992], [4.615, 1.785, 11.781], [7.001, 12.46, 1.504], [10.588, 1.367, 1.804], [3.8, 11.605, 6.466], [11.511, 3.866, 11.784], [3.386, 7.217, 5.238], [2.14, 2.198, 9.993], [10.131, 5.779, 12.205], [11.147, 7.339, 10.823], [7.638, 3.986, 2.733], [8.972, 0.356, 0.278], [0.497, 4.644, 10.41], [5.394, 4.494, 8.52], [4.023, 11.31, 4.149], [6.827, 10.862, 8.031], [0.17, 3.169, 5.309], [4.589, 11.008, 10.788], [0.817, 3.921, 2.263], [6.453, 6.719, 1.468], [8.105, 5.183, 5.906], [10.09, 10.303, 5.848], [6.833, 10.096, 1.471], [11.436, 12.31, 3.085], [12.338, 2.546, 0.798], [5.324, 7.84, 6.362], [8.207, 2.574, 12.034], [7.088, 8.734, 5.161], [3.811, 0.671, 3.006], [2.532, 7.081, 12.546], [8.965, 4.448, 9.604], [6.886, 10.912, 10.34], [4.501, 7.482, 11.21], [10.069, 6.431, 8.896], [4.808, 9.758, 7.604], [3.865, 2.897, 7.481], [3.086, 8.932, 1.208], [9.027, 10.022, 2.152], [10.149, 10.899, 0.268], [10.055, 9.42, 11.127], [8.726, 7.118, 4.707], [6.634, 1.793, 10.52], [9.405, 11.512, 3.967], [8.111, 7.667, 8.628], [8.435, 6.19, 2.642], [12.367, 5.859, 2.736], [8.193, 0.069, 10.695], [4.792, 0.292, 0.926], [7.267, 3.172, 8.689], [0.762, 8.099, 6.352], [10.785, 8.381, 4.711], [0.434, 12.386, 9.911], [6.555, 4.441, 0.753], [9.649, 3.268, 5.539], [5.445, 5.361, 10.745], [12.031, 10.618, 1.58], [9.102, 2.326, 3.346], [4.522, 3.991, 12.456], [6.528, 3.8, 4.782], [8.305, 9.454, 7.051], [10.038, 2.63, 10.495], [9.622, 0.826, 8.988], [0.78, 6.907, 10.919], [3.628, 11.071, 0.188], [7.86, 5.159, 11.571], [7.832, 8.815, 10.712]]}}, "structure_relaxed_by_dft": {"cubic_cell_side_angstrom": 12.713, "positions_angstrom": {"H": [[10.784, 6.221, 7.616], [2.039, 9.235, 2.24], [0.501, 1.551, 0.159], [10.726, 12.605, 8.476], [0.169, 11.902, 8.561], [5.522, 0.685, 8.356], [0.601, 7.036, 2.72], [2.363, 0.908, 2.902], [1.551, 11.575, 10.504], [6.909, 12.135, 7.3], [2.403, 5.001, 8.164], [0.685, 10.601, 0.995], [10.375, 10.249, 9.868], [3.631, 5.317, 2.28], [4.151, 12.223, 10.032], [12.499, 12.564, 4.172], [5.137, 4.328, 4.835], [11.198, 11.0, 6.523], [11.968, 5.695, 4.18], [11.94, 12.195, 10.788], [3.249, 3.485, 6.26], [2.284, 11.712, 12.661], [1.354, 7.522, 9.682], [12.695, 4.531, 9.05], [4.406, 1.821, 3.8], [2.335, 11.748, 6.728], [0.582, 9.299, 7.225], [2.332, 9.288, 9.561], [2.809, 10.61, 3.721], [0.506, 1.818, 5.8]], "O": [[0.816, 1.251, 9.932], [0.877, 3.293, 3.825], [2.844, 5.793, 5.766], [1.763, 3.637, 10.658], [0.929, 6.775, 7.27], [3.238, 1.476, 10.918], [2.13, 8.287, 5.478], [0.796, 4.267, 6.339], [11.297, 3.414, 5.417], [12.179, 7.87, 5.436], [2.644, 2.444, 8.498], [3.71, 7.102, 3.659]], "Si": [[6.752, 1.503, 5.566], [6.384, 8.348, 12.507], [6.598, 6.206, 7.485], [10.486, 6.566, 1.605], [10.912, 8.697, 2.408], [2.798, 4.97, 1.1], [3.814, 9.192, 9.649], [8.5, 1.918, 7.115], [7.736, 0.43, 3.697], [1.752, 5.415, 6.919], [4.696, 7.931, 2.614], [5.79, 9.783, 3.517], [4.957, 0.899, 6.987], [4.621, 1.799, 11.765], [7.037, 12.479, 1.492], [10.646, 1.342, 1.902], [3.797, 11.593, 6.454], [11.443, 3.864, 11.81], [3.382, 7.239, 5.239], [2.121, 2.197, 10.003], [10.095, 5.837, 12.19], [11.162, 7.356, 10.79], [7.651, 3.968, 2.675], [9.057, 0.336, 0.339], [0.457, 4.641, 10.464], [5.387, 4.492, 8.502], [4.061, 11.309, 4.137], [6.819, 10.861, 8.057], [0.197, 3.169, 5.315], [4.588, 11.023, 10.797], [0.823, 3.942, 2.273], [6.45, 6.743, 1.475], [8.116, 5.18, 5.888], [10.072, 10.305, 5.832], [6.837, 10.123, 1.461], [11.47, 12.258, 3.134], [12.328, 2.556, 0.829], [5.328, 7.833, 6.352], [8.322, 2.328, 11.969], [7.102, 8.73, 5.164], [3.836, 0.684, 3.016], [2.517, 7.107, 12.573], [8.94, 4.421, 9.634], [6.89, 10.906, 10.375], [4.468, 7.513, 11.205], [10.044, 6.396, 8.901], [4.8, 9.742, 7.605], [3.846, 2.897, 7.476], [3.093, 8.97, 1.218], [9.047, 10.018, 2.081], [10.175, 10.928, 0.212], [10.06, 9.435, 11.09], [8.728, 7.109, 4.693], [6.611, 1.743, 10.46], [9.383, 11.483, 3.928], [8.098, 7.661, 8.627], [8.439, 6.181, 2.622], [12.371, 5.876, 2.758], [8.194, 0.084, 10.613], [4.821, 0.317, 0.928], [7.257, 3.164, 8.696], [0.76, 8.121, 6.367], [10.78, 8.367, 4.728], [0.434, 12.364, 9.942], [6.531, 4.486, 0.722], [9.66, 3.286, 5.522], [5.42, 5.4, 10.716], [12.03, 10.594, 1.565], [9.104, 2.323, 3.351], [4.503, 4.015, 12.432], [6.535, 3.807, 4.735], [8.298, 9.462, 7.058], [10.081, 2.591, 10.421], [9.641, 0.811, 8.901], [0.795, 6.904, 10.907], [3.626, 11.101, 0.196], [7.824, 5.193, 11.57], [7.837, 8.796, 10.72]]}}, "notes_on_the_results": {"known_limit": "A later test found that the cells of amorphous Si₆₅H₂₅O₁₀ at 1.950 g/cm³ (a packing of 87) have partly unmixed. On average, Si is 90% of the atoms in a cell's richer half and 44% in the other, where a random mix would give about 72% and 58%. The means over the cells may therefore depend on their size, and needn't be a uniform film's. "}, "run_times": ["melt and quenches on learned NEPs in LAMMPS, and an anneal on PET-MAD-S 1.6, 6 runs (120 atoms): 5,298 to 7,808 s each on 4 vCPUs (AMD EPYC).", "r²SCAN+rVV10 relaxation in VASP, 6 runs (120 atoms): 608 to 2,032 s each on 16 vCPUs (AMD EPYC, Intel Xeon).", "r²SCAN response to a field in VASP, 4 runs (120 atoms): 1,730 to 2,915 s each on 16 vCPUs (AMD EPYC, Intel Xeon).", "r²SCAN+rVV10 force constants in VASP, 4 runs (120 atoms): 1,271 to 1,677 s each on 16 vCPUs (AMD EPYC).", "r²SCAN+rVV10 elastic constants in VASP, 6 runs (120 atoms): 1,620 to 2,264 s each on 16 vCPUs (AMD EPYC).", "HSE06 levels in VASP, 4 runs (120 atoms): 158 to 233 s each on 16 vCPUs (AMD EPYC).", "r²SCAN optical spectrum in VASP, 4 runs (120 atoms): 758 to 1,766 s each on 16 vCPUs (AMD EPYC).", "r²SCAN response to a field in VASP (again, by damped steps, as the Born charges had missed their sum rule), 2 runs (120 atoms): 3,604 to 7,161 s each on 16 vCPUs (AMD EPYC)."]}